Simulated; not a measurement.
{"formula": "Y2ZrNbN4", "space_group": "P2/m", "property": "plasma frequency and Fermi velocity", "method": {"name": "r²SCAN", "program": "The DFT code and BoltzTraP2 26.3.1", "known_error": "In our tests on 28 metals, its plasma frequencies missed the measured ones by 13% in the median and were mostly too high, most of all in the magnets Fe and FeSn, at 1.7 and 2.6 times the measured."}, "notes": ["BoltzTraP2 interpolated the bands from 11790 irreducible k-points. The sums over the Fermi surface are at 300 K, without spin–orbit coupling. The plasma frequency is Drude's, unscreened. All electrons are taken to have one mean free path λ, which isn't calculated. Correlations that make electrons heavier are left out."], "values": {"plasma_frequency_eV": 5.18, "rms_fermi_velocity_1e5_m_per_s": 6.32, "resistivity_times_mean_free_path_1e-16_ohm_m2": 12.2, "lowest_plasma_frequency_eV": 4.71, "highest_plasma_frequency_eV": 5.41, "resistivity_times_mean_free_path_along_best_axis_1e-16_ohm_m2": 11.1, "resistivity_times_mean_free_path_along_worst_axis_1e-16_ohm_m2": 14.5}, "structure": {"cell": {"a": 5.688, "b": 3.283, "c": 5.761, "beta": 109.22}, "sites": [["Y", "1a", 0, 0, 0], ["Y", "1e", 0.5, 0.5, 0], ["Zr", "1f", 0, 0.5, 0.5], ["Nb", "1g", 0.5, 0, 0.5], ["N", "2m", 0.2452, 0, 0.7297], ["N", "2n", 0.2594, 0.5, 0.2712]], "relaxed_in": "r²SCAN", "starting_structure": "a calculated one from the Alexandria database"}, "ground_state": {"method": "r²SCAN", "program": "dft", "energy_above_hull_meV_per_atom": 59, "magnetic_order": "none"}, "notes_on_the_results": {"notes": ["The plasma frequency is 5.41 eV along b, 5.39 at 15° from [10−1] and 4.71 at 14° from [101], with a root mean square of 5.18. On their own k-mesh, these sums have 0.33 states per eV and atom at the Fermi level.", "The resistivity times λ is 11.1 × 10⁻¹⁶ Ω m² at 14° from [10−1], 11.5 along b and 14.5 at 13° from [101], with a harmonic mean of 12.2."]}, "run_times": {"this_property": ["r²SCAN single point with band energies, 15 runs (8 atoms, 420 k-points): from 9 s (bands at 200 k-points) to 38 s (bands at 1,965 k-points) on 16 vCPUs (Intel Xeon), summing to 5.0 min.", "BoltzTraP2, band interpolation and Boltzmann transport, 3 runs (8 atoms, 4 bands): from 5 s (200 irreducible k-points) to 11 s (1,456 irreducible k-points) on 4 vCPUs (Intel Xeon), summing to 22 s.", "BoltzTraP2, band interpolation and Boltzmann transport, 2 runs (8 atoms, 4 bands): 57 s (4,054 irreducible k-points) and 5.5 min (11,790 irreducible k-points) on 32 vCPUs (AMD EPYC).", "Together these used 4.8 vCPU-hours."]}}